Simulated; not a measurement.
{"formula": "SrCu2(SeO3)2Cl2", "space_group": "P2_1", "property": "band gap", "method": {"name": "HSE06, without phonons or spin–orbit coupling", "program": "dft", "known_error": "In our tests on nine magnetic oxides of copper, HSE06's gap was always wider than the measured one, by 1.4 eV on average."}, "notes": ["The least direct gap is taken within one spin.", "HSE06's band edges were sought on its k-mesh, at points where the ground state's bands lie at or near their edges, and where its own levels pointed to a narrower gap. So a place that symmetry doesn't fix is usually taken from those bands, and is only rough.", "Excitations within a partly filled d shell can absorb light far below this gap.", "Coordinates of k are in the reciprocal axes of the conventional cell.", "The remaining notes are on the crystal's structure and ground state.", "r²SCAN can choose the wrong magnetic order, or give one to a crystal that really has none."], "structure": {"cell": {"a": 7.178, "b": 7.224, "c": 8.074, "beta": 96.11}, "sites": [["Sr", "2a", 0.1266, 0, 0.0692], ["Cu", "2a", 0.3023, 0.9887, 0.5892], ["Cu", "2a", 0.3628, 0.5075, 0.0958], ["Se", "2a", 0.128, 0.6529, 0.3827], ["Se", "2a", 0.354, 0.3584, 0.7865], ["Cl", "2a", 0.1197, 0.7512, 0.7826], ["Cl", "2a", 0.4463, 0.2877, 0.376], ["O", "2a", 0.1068, 0.1744, 0.6156], ["O", "2a", 0.1439, 0.6247, 0.1709], ["O", "2a", 0.1874, 0.8836, 0.3846], ["O", "2a", 0.2079, 0.336, 0.945], ["O", "2a", 0.4389, 0.1347, 0.7675], ["O", "2a", 0.4695, 0.9406, 0.0725]], "relaxed_in": "r²SCAN", "starting_structure": "a calculated one from the Materials Project"}, "values": {"band_gap_eV": 3.58, "gap_type": "between opposite spins", "valence_top_at": "near k = (0.33, 0, −0.33)", "conduction_bottom_at": "zone-boundary point k = (0.5, 0, −0.5)", "least_direct_gap_eV": 3.62, "least_direct_gap_at": "zone-boundary point k = (0.5, 0, −0.5)", "sizes_of_the_largest_moments_within_atomic_spheres_μB": {"Cu": 0.75}}, "ground_state": {"method": "r²SCAN", "program": "dft", "energy_above_hull_meV_per_atom": 0, "band_gap_eV": 1.36, "magnetic_order": "ferrimagnetic"}, "notes_on_the_results": {"notes": ["The valence top is in the spin of the negative moments, and the conduction bottom in the other.", "At their nearest, the two edges' k-points lie 0.19 Å⁻¹ apart.", "The remaining notes are on the crystal's structure and ground state.", "Its opposed Cu moments are equal, as in an antiferromagnet, and it counts as ferrimagnetic only because no symmetry relates their sites."]}, "run_times": {"this_property": ["HSE06 single point with band energies (26 atoms, 3×3×3 k-mesh, bands at 10 k-points, spin-polarised): 4.7 min on 16 vCPUs (AMD EPYC)."]}}